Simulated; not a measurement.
{"formula": "MgFeAs", "space_group": "P4/nmm", "property": "Bader charges", "method": {"name": "r²SCAN, with Bader's analysis of the density", "program": "our DFT code", "known_error": "In our tests on over 100 crystals, our DFT code's and VASP's mean charges of an element differed by 0.01 e in the median, and by about 0.3 e at most, in perchlorates, where our DFT code's match a calculation with all the electrons."}, "notes": ["A Bader charge is not an oxidation state: in a salt it's usually smaller, and in an alloy it also counts how the atoms share the space.", "Our own script averages the atoms' charges, and gives any maximum of the density on a bond between two like atoms of a non-metal or metalloid to those atoms.", "Electrons between the atoms, as in an electride, count as an atom's unless the density has a maximum there.", "The remaining notes are on the crystal's structure and ground state.", "r²SCAN puts the magnetic metals Cr, Fe and Co too low in energy beside many of their compounds, so one that has been made can seem unstable, most of all where that element is among its competing phases.", "In square sheets of Fe in tetrahedra, r²SCAN gives moments that are too large, and often a gap. Real crystals with such sheets are mostly metals, with smaller moments or, as in FeSe and LiFeAs, no magnetic order.", "r²SCAN can give a metal moments that are too large, or that the real one lacks, and can choose the wrong order."], "structure": {"origin_choice": 2, "cell": {"a": 3.847, "c": 6.565}, "sites": [["Mg", "2c", 0.25, 0.25, 0.331], ["Fe", "2a", 0.75, 0.25, 0], ["As", "2c", 0.25, 0.25, 0.7417]], "relaxed_in": "r²SCAN", "starting_structure": "a calculated one from the Alexandria database"}, "values": {"mean_charges_e": {"Mg": 1.63, "Fe": 0.18, "As": -1.81}, "mean_basin_volumes_Å3": {"Mg": 6.0, "Fe": 13.6, "As": 29.0}}, "ground_state": {"method": "r²SCAN", "program": "our DFT code", "energy_above_hull_meV_per_atom": 54, "magnetic_order": "antiferromagnetic"}, "run_times": {"this_property": ["Our DFT code, r²SCAN single point with Bader charges (12 atoms, 484 k-points, spin-polarised): 19 s on 16 vCPUs (Intel Xeon)."]}}